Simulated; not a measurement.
{"title": "A matched pair for the selective deposition of HfO₂: Hf(NMe₂)₄, with no inhibitor, on O-covered Mo and on HfO₂", "precursor": "Hf(NMe₂)₄ [tetrakis(dimethylamido)hafnium]", "series": ["Selective deposition: Hf(NMe₂)₄ [tetrakis(dimethylamido)hafnium], with no inhibitor, on two surfaces. The first is each member in turn, and the second is amorphous HfO₂ with 6.7 OH per nm²"], "method": "Plane-wave PAW DFT, on periodic slabs. Learned potentials quenched any glass and proposed the poses and paths, and r²SCAN+rVV10 refined the lowest, so it gives the structures, bond lengths and charges. The other functionals' energies are single points on those structures, with hybrids only where the slab has a gap. A lower pose or path may exist, and only a few sorts of first reaction were searched.", "known_errors": "Such calculations failed our test of whether they predict a measured selectivity. A kinetic rule, which we fixed beforehand, turned their energies into a call of growth on one surface, on the other, or with no selectivity. It was right for 22 of 50 published cases (44%), where always saying “no selectivity” is right for 25. Of the 25 selective cases it got 6 and had 3 backwards, and it called 9 of the other 25 selective. Where all the functionals agreed it was right for 19 of 38. On 24 further cases it got 11, as does that same guess. This tests the slabs, the energies and that rule together, and says nothing of any one energy's accuracy. The simpler comparisons of rates that are given here weren't tested themselves, and neither they nor the methods' agreement should be read as a forecast of whether or where a film grows. Each surface is one small, ideal patch, which is taken to stay as it is. A rate is that of the most reactive site that was found, however scarce, so a face with few such sites can seem as reactive as one with many. Steps, grain boundaries, dirt, later reactions, the precursor's decomposition in the gas and the growth of nuclei are left out, so a ratio of first steps' rates isn't a film's selectivity. This method's transition states missed our check against measurements: r²SCAN+rVV10 put 18 of 19, mostly of small molecules on silicon and metals, lower against the gas than experiments do, and was off by 0.38 eV on average (76% of their mean size, or 3.7 decades in a rate at 250 °C), and rev-vdW-DF2 by 0.30 eV (59%). A second check judged r²SCAN+rVV10's mean errors by pass marks that we fixed beforehand. Its measurements are mostly of small molecules, and its desorptions mostly of weakly bound ones, near 200 K. The 55 free-energy barriers to desorption from metals were 22% off, mostly too high, which passes, but is no better than guessing one value for all (rev-vdW-DF2 was 30% off, mostly too low, and misses). Without Au and Ag r²SCAN+rVV10's error is 32%, which would miss. The 31 on bare oxides and graphite were 18% off, which passes (rev-vdW-DF2 was 29% off, and misses). The 20 prefactors of desorption were 1.5 decades off, mostly too high, which only just passes, but is no better than guessing one value for all. The 16 free-energy barriers to a first reaction on metals were 26% off, mostly too low, which misses (rev-vdW-DF2 was 26% off, mostly too low, and misses). The 14 free-energy barriers to a layer's decomposition on metals were 51% off, mostly too high, which misses, and is no better than guessing one value for all (rev-vdW-DF2 was 50% off, and misses). The worst was four times too high, in a perfect layer that left its fragments no free site, and 3 more layers gave no value. The 10 chances that a precursor reacts at a collision were 4.2 decades off, too high in 8, which misses, and is no better than guessing one value for all (rev-vdW-DF2 was 4.0 decades off, too high in 8, and misses). About half of those references are our estimates from the dose that saturates a face, whereas the calculation is for its best site. The 12 chances that H₂ or CH₄ reacts at a collision with a metal were 1.6 decades off, too high in 12, which passes (rev-vdW-DF2 was 1.0 decades off, too high in 10, and passes). The 43 full layers' densities were 27% off, which misses. On metals the outcome was right for 42 of 43 molecules that react on heating, and 18 of 27 that leave whole, which misses. Another 5 of its slowest cases hadn't ended. No rate was checked for a precursor of Mo, Ru or Hf, on a native oxide, or for any precursor on a layer.", "definitions": "Energies are electronic ones, in eV, with no zero-point term. A binding energy, a top and a reaction energy count from the surface and the molecule apart, and are negative where they lie lower. A reaction's top is its highest saddle, or what stands in for one, and its products may lie higher still. Its barrier is that top above the whole molecule's bound state, as it's given. No barrier was searched between that state and the gas or a path's start, so the desorption barrier is taken as the binding's size. A reaction's values are those of the site where its path was followed, and its product may lie lower at another. A table of the fastest reaction's rates takes each method's own fastest at each temperature. A star marks what is bound to the surface, and ·H a molecule or ligand that has taken up a hydrogen.", "rates": {"about": "Rates are by transition-state theory, from each named method's energies on r²SCAN+rVV10's structures, with a value for each temperature. The spread is the range of the methods' logarithms. rev-vdW-DF2 and optB88-vdW are close kin, so their agreement shows little. Gases are ideal, with their translation, rigid rotation, symmetry number and spin. Calculated vibrations are r²SCAN+rVV10's harmonic ones, of the whole molecule and of the surface's light atoms that it engages. A small imaginary one counts as real, and any under 50 cm⁻¹ is raised to that. Estimated vibrations come from a rule of ours, which turns a gas's rigid motions into soft vibrations and is fitted to calculated ones, so their prefactors are only typical ones. On 919 calculated states, most of them outside that fit, it misses the free energy's thermal part by 12% on average (about 13-fold in a rate at 280 °C), and by far more with bulky ligands, so it's shifted to match a like calculated state where there is one. Every site is taken to cover 0.2 nm², to match the calculated one, to ignore its neighbours and to trap each molecule that strikes it while it's empty. Desorption follows from that by detailed balance. “At once” marks a constant over kT/h, about 10¹³ s⁻¹, where this theory fails and no spread is given. A reaction's rate is how fast an unreacted site is converted for good, if that were its only reaction. A product can fall back until its by-product leaves, or until a further step uses it up, which is assumed to take a second. Only the time that a site spends unreacted is counted, so a rate can exceed that step's. A reaction with no barrier, whose product lies below the bound molecule, is taken straight from the gas, with no wait as that molecule, so its rate is an upper limit. An H atom that splits off an arriving molecule on a metal is assumed not to return. The rate includes the wait for a molecule, so it can't exceed the collisions, and methods that all reach that limit may still differ on the barrier. Tunnelling, other conformers and a weakly bound molecule's free gliding are left out, so the spread isn't the whole error. These are single steps on an ideal face, and not rates of growth.", "celsius": [150, 250, 350], "pressures_Pa": {"precursor": 10}}, "surfaces": {"O-covered Mo": {"is": "Mo(110), with half a layer of O in threefold hollows (2×1)", "note": "The pattern of O is borrowed from W(110).", "work_function_eV": {"r²SCAN+rVV10": 5.17}}, "HfO₂": {"is": "amorphous HfO₂ with 6.7 OH per nm²", "note": "This is one patch of 1.2 nm² of one glass, whose sites differ from each other and from other patches'.", "slab's_band_edges_from_the_vacuum_eV": {"r²SCAN+rVV10": {"highest_filled": -5.69, "lowest_empty": -1.4}, "HSE06-D3(BJ)": {"highest_filled": -6.39, "lowest_empty": -1.07}}}}, "precursor_on_the_clean_surfaces": {"O-covered Mo": {"cell": "1.12 nm², 72 atoms before the gas, 3×3 k-points and 540 eV", "doubts": ["Some of these results are doubtful; see the notes after them."], "whole_molecule": {"held_by": "2 bonds between its Hf and the face's O, 2 bonds between its Hf and the face's Mo and 3 bonds between its N and the face's Mo", "shortest_distances_Å": {"its Hf to the face's O": 2.19, "its Hf to the face's Mo": 3.1, "its N to the face's Mo": 2.3}, "its_most_stretched_bond": "Hf–N, by 20%", "bader_charge_of_the_bound_molecule_e": 0.29, "binding_energy_eV": {"r²SCAN+rVV10": -3.36, "rev-vdW-DF2": -2.77, "optB88-vdW": -3.05, "spread": "0.59 eV (18%)"}, "vibrations": "calculated", "desorption": {"log10_rate_constant_per_second": {"r²SCAN+rVV10": [-14.4, -7.1, -2.1], "rev-vdW-DF2": [-7.3, -1.4, 2.7], "optB88-vdW": [-10.7, -4.0, 0.4], "spread": [7.1, 5.7, 4.8]}}}, "fastest_reaction_by_r²SCAN+rVV10_at_250_C": {"equation": "Hf(NMe₂)₄ → HfC₆H₁₈N₃* + C₂H₆N*", "doubts": ["Some of these results are doubtful; see the notes after them."], "sort": "a reaction in which its Hf–N bond parts", "bader_charge_of_the_gas's_atoms_at_its_end_e": 0.33, "reaction_energy_eV": {"r²SCAN+rVV10": -3.51, "rev-vdW-DF2": -2.93, "optB88-vdW": -3.15, "spread": "0.58 eV (17%)"}, "vibrations": "calculated", "notes_on_the_results": {"doubts": ["No barrier was found on the path to its product, so its rate is an upper limit.", "Its reaction energy is that of a lower form of the product, to which no way was calculated."]}}, "log10_rate_of_the_fastest_reaction_per_site_per_second": {"r²SCAN+rVV10": [4.1, 4.1, 4.0], "rev-vdW-DF2": [4.1, 4.1, 4.0], "optB88-vdW": [4.1, 4.1, 4.0], "spread": [0.0, 0.0, 0.0]}, "other_reactions": [{"equation": "Hf(NMe₂)₄ → C₈H₂₃HfN₄* + H*, by C–H scission, on the face's metal atoms", "doubts": ["Some of these results are doubtful; see the notes after them."], "r²SCAN+rVV10": {"reaction_energy_eV": -2.87}, "notes_on_the_results": {"doubts": ["Another proposed path, which might be lower, came to nothing in DFT.", "On its path the molecule comes near its periodic image, so the values include that contact.", "Its reaction energy is that of a lower form of the product, to which no way was calculated."]}}, {"equation": "Hf(NMe₂)₄ → C₈H₂₃HfN₄* + H*, by C–H scission, with the H going to the face's O", "doubts": ["Some of these results are doubtful; see the notes after them."], "r²SCAN+rVV10": {"reaction_energy_eV": -2.54}, "notes_on_the_results": {"doubts": ["At 250 °C its product mostly falls back.", "On its path the molecule comes near its periodic image, so the values include that contact."]}}, {"equation": "Hf(NMe₂)₄ → Hf(NMe₂)₃* + NMe₂*", "no_result": "DFT followed it, but its top, its product or its rate was unsound, so its values are left out. As calculated it wasn't clearly faster than those that are given, though it might be."}], "notes_on_the_results": {"doubts": ["The bound molecule has a bond far longer than in the gas (Hf–N, by 20%), so it's only loosely called whole."]}}, "HfO₂": {"cell": "1.19 nm², 105 atoms before the gas, 1×1 k-points and 540 eV", "doubts": ["Some of these results are doubtful; see the notes after them."], "whole_molecule": {"held_by": "1 bond between its Hf and the face's O, 1 bond between its N and the face's Hf and 1 hydrogen bond between its N and the face's H", "shortest_distances_Å": {"its Hf to the face's O": 2.13, "its N to the face's Hf": 2.33, "its N to the face's H": 1.88}, "its_most_stretched_bond": "Hf–N, by 11%", "bader_charge_of_the_bound_molecule_e": 0.07, "binding_energy_eV": {"r²SCAN+rVV10": -2.19, "rev-vdW-DF2": -1.83, "optB88-vdW": -2.14, "HSE06-D3(BJ)": -2.18, "ωB97M-V": -2.24, "spread": "0.41 eV (19%)"}, "vibrations": "calculated", "desorption": {"log10_rate_constant_per_second": {"r²SCAN+rVV10": [-2.5, 2.2, 5.5], "rev-vdW-DF2": [1.7, 5.7, 8.3], "optB88-vdW": [-1.9, 2.7, 5.9], "HSE06-D3(BJ)": [-2.4, 2.3, 5.5], "ωB97M-V": [-3.2, 1.7, 5.0], "spread": [4.9, 4.0, 3.3]}}}, "fastest_reaction_by_r²SCAN+rVV10_at_250_C": {"equation": "O–H* + Hf(NMe₂)₄ → O–Hf(NMe₂)₃* + HNMe₂", "doubts": ["Some of these results are doubtful; see the notes after them."], "sort": "exchange of its NMe₂ with the face's O–H", "lengths_at_its_top_Å": {"O–H, parting": 1.1, "H–N, forming": 1.5, "Hf–O, forming": 2.56}, "barrier_eV": {"r²SCAN+rVV10": 0.13, "rev-vdW-DF2": 0.16, "optB88-vdW": 0.12, "HSE06-D3(BJ)": 0.13, "ωB97M-V": 0.11, "spread": "0.05 eV (38%)"}, "desorption_barrier_of_the_by_product_eV": {"r²SCAN+rVV10": 1.08, "rev-vdW-DF2": 0.94, "optB88-vdW": 1.08, "HSE06-D3(BJ)": 0.92, "ωB97M-V": 1.17, "spread": "0.25 eV (23%)"}, "vibrations": "calculated and estimated", "notes_on_the_results": {"doubts": ["Another proposed path, which might be lower, came to nothing in DFT."]}}, "log10_rate_of_the_fastest_reaction_per_site_per_second": {"r²SCAN+rVV10": [4.1, 4.1, 4.0], "rev-vdW-DF2": [4.1, 4.1, 3.9], "optB88-vdW": [4.1, 4.1, 4.0], "HSE06-D3(BJ)": [4.1, 4.1, 4.0], "ωB97M-V": [4.1, 4.1, 4.0], "spread": [0.0, 0.0, 0.1]}, "other_reactions": [{"equation": "Hf(NMe₂)₄ → HfC₈H₂₄N₄(H)*, with what it took from the face in brackets", "no_result": "DFT followed it, but its top, its product or its rate was unsound, so its values are left out. As calculated it wasn't clearly faster than those that are given, though it might be."}, {"equation": "Hf(NMe₂)₄ → Hf(NMe₂)₃* + NMe₂*", "no_result": "DFT followed it, but its top, its product or its rate was unsound, so its values are left out. As calculated it wasn't clearly faster than those that are given, though it might be."}], "notes_on_the_results": {"doubts": ["The face has rearranged under the bound molecule, in that 1 of its Hf–O bonds parted. The binding includes that, and no barrier to it was searched for."]}}}, "comparison": {"about": "These are calculated steps on ideal slabs, and no forecast of whether or where a film grows, even where the methods agree. A rule that we built on such steps called 22 of 50 published cases of selective deposition rightly (44%), where always saying “no selectivity” gets 25. What follows comes from the same states as the rates above. The precursor's uptake is how often an empty site gains it for at least a second. Where the bound molecule stays that long, every collision is assumed to count, less any that a calculated saddle before that state turns back. Otherwise it's the collisions times the chance of its likeliest reaction that leaves its central atom there. It has a range where a product can fall back or carry that atom off, or where the whole molecule, if it ignored its neighbours, would fill most sites but leaves within a second, as the further step that uses that state up takes a second or no time. Where r²SCAN+rVV10 has a by-product leave within that second, its calculated exit is the further step, and gives no range.", "log10_of_the_precursor's_uptake_on_O-covered Mo_over_that_on_HfO₂": {"r²SCAN+rVV10": [0.0, 0.0, 0.0], "rev-vdW-DF2": [0.0, 0.0, 0.2], "optB88-vdW": [0.0, 0.0, 0.0], "spread": [0.0, 0.0, 0.2]}, "at_250_C": "By r²SCAN+rVV10, on O-covered Mo the precursor binds by 3.4 eV and stays, and is assumed to be taken up at every collision, which is an upper limit, as any barrier on its way in is left out. On O-covered Mo its bound state already has a bond far longer than in the gas, and so is partly reacted. On HfO₂ the precursor is taken up by reacting (O–H* + Hf(NMe₂)₄ → O–Hf(NMe₂)₃* + HNMe₂), at about 10^4 s⁻¹. Its calculated uptake is within tenfold on the two by all 3 methods. It's over 1 s⁻¹ on both by all 3 methods."}, "run_times": {"about": "Measured hours of all the calculations that this pair draws on, most of which other records share. A card is a GPU.", "programs": ["dft", "dft", "PET-MAD-S 1.6.0", "simple-dftd3 1.7"], "r²SCAN+rVV10": {"core_hours": 728.29}, "rev-vdW-DF2": {"core_hours": 54.9}, "optB88-vdW": {"core_hours": 49.42}, "HSE06-D3(BJ)": {"core_hours": 3.02, "card_hours": 0.06}, "ωB97M-V": {"core_hours": 8.68, "card_hours": 0.14}, "searches, and other runs": {"core_hours": 140.42, "card_hours": 0.12}}}